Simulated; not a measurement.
{"film": "hydrogenated amorphous silicon nitride (SiN:H) with 20% H", "guest": "Cs", "method": "Plane-wave PAW DFT in our DFT code, at Γ, in fixed periodic cells with one added atom of the guest. Many starts were proposed by a learned potential, and r²SCAN found every structure here, with a cutoff of 330 eV, coarse grids and a held total spin. Energies are single points at those structures, with a free spin and the program's search for lower electronic states, in r²SCAN, r²SCAN+rVV10 and PBEsol at 570 eV, and in HSE06 and DD-PBE0 at 510 eV. (The cutoffs are smooth, and the program's warnings quote their upper ends, 10% higher.) Another method may prefer another site, spin or path than r²SCAN's. DD-PBE0 is PBE0 with 1/ε∞ of exact exchange, here 0.28. A full shell with a wide gap was tested for a magnetic state only in r²SCAN. There is no spin–orbit coupling, and no thermal or zero-point term. A cell's highest filled and lowest empty Kohn–Sham levels are given where they lie at the guest, shifted for its images, which can put them outside the gap.", "cells": "The film is modelled by 5 periodic cells, with no surface, which were chosen from 12 for a low energy and a wide gap. Each was built from chosen groups, with no dangling bond, by Wooten, Winer and Weaire's bond switching on our own rough springs, at a chosen 2.5 g/cm³, so its chemistry is assumed, and a deposited film has more defects. The learned potential PET-MAD-S 1.6 then relaxed each, with or without a brief anneal, and kept whichever of 40 or more local disturbances lowered it, and r²SCAN+rVV10 relaxed it to zero stress. This record uses 4 of them. Once relaxed, the fourth has one twofold N.", "check_against_measurements": "We found no measured energy of solution or charge level to check these against. Ten ions' bonds in silica, two silicate glasses and As₂Se₃ were a mean of 3.7% from those in X-ray absorption, and mostly too long, which missed our mark of 3%. The measured ions have compensating charges nearby, which these lack, and six are in a glass of another composition.", "known_errors": "Cells scatter by a median 0.14 eV, and in 10 trials another seed's first search moved the stablest energy by a mean of 0.15 eV (each about 6% of a typical one), and at worst by 0.65 eV. In cells four times as large, 9 energies at charge +1 moved by a mean of 0.02 eV (about 1%), 16 at +2 by 0.10 eV (2%), and 10 at higher charges by 0.25 eV (5%), and at worst by 0.53 eV. About a tenth of charged sites have a potential that is centred away from the guest, and can be further off. VASP's r²SCAN, at the same structures, differed from 21 energies of solution by a mean of 0.04 eV (1.5%). A search twice as hard found a site over 0.1 eV lower for 16 of 81 charges, and ended that much higher for 3. Real films have rarer and deeper sites, and other defects, than a few small cells do, and their density may differ.", "film_alone": {"atoms_in_a_cell": {"Si": 44, "N": 62, "H": 26}, "density_g_per_cm3": 2.55, "r²SCAN_permittivity_at_Γ_as_a_median_of_three_cells": {"static": 6.71, "optical": 3.53}, "gap_at_Γ_eV": {"r²SCAN": 4.3, "r²SCAN+rVV10": 4.19, "PBEsol": 3.71, "HSE06": 5.17, "DD-PBE0": 6.19}, "flaws_summed_over_these_cells": {"N with 4 bonds": 1, "N with 2 bonds": 1}}, "definitions": "An energy of solution is that of moving one atom from its own crystal (bcc Cs, relaxed in each semilocal method on a dense mesh), or from the vacuum, to the lowest site found in a cell. Any electrons go to or from the middle of that method's gap. A real contact sets another Fermi level, and each eV higher adds the charge × 1 eV, so a negative energy needn't mean that the metal dissolves. A charge is the whole cell's, and needn't be the guest's oxidation state. Its images are corrected by Kumagai and Oba's scheme. Charges from 0 to +1 were tried. A learned potential relaxed over 100 starts in a cell, in its voids and its bonds, and at each charge r²SCAN relaxed the lowest few and some others. In cell 4 r²SCAN also started from low sites found there for Ba. The guest replaces no atom, so a slow reaction with the film could end lower. A charge has values only if r²SCAN leaves no loose electron, hole or spin in the film in at least half of the cells, though the film's own bonds may take up or give a pair of electrons. A level under 0 or over the gap lies in a band. Two of the film's atoms count as bonded up to 0.33 Å over their covalent radii's sum, unless both are Si, Ge, B or P and they share two or more N, O or C neighbours. A bond is listed as broken or made only if their distance also changes by over 0.5 Å, and a metal's contacts with metals, Si or Ge aren't listed.", "stablest_charge_at_mid-gap": {"r²SCAN": "+1", "r²SCAN+rVV10": "+1", "PBEsol": "+1", "HSE06": "+1", "DD-PBE0": "+1"}, "its_mean_energy_of_solution_eV": {"from_its_crystal": {"r²SCAN": -0.82, "r²SCAN+rVV10": -1.2, "PBEsol": -0.82}, "from_the_free_atom": {"r²SCAN": -1.5, "r²SCAN+rVV10": -1.97, "PBEsol": -1.6, "HSE06": -1.43, "DD-PBE0": -1.52}}, "references'_moments_μB": {"the_free_atom": 1.0}, "methods_agree_on": {"the_sign_from_its_crystal": true, "the_sign_from_the_free_atom": true}, "by_charge": {"+1": {"mean_from_its_crystal_eV": {"r²SCAN": -0.82, "r²SCAN+rVV10": -1.2, "PBEsol": -0.82}, "mean_from_the_free_atom_eV": {"r²SCAN": -1.5, "r²SCAN+rVV10": -1.97, "PBEsol": -1.6, "HSE06": -1.43, "DD-PBE0": -1.52}, "r²SCAN_lowest_sites": {"cell 1": {"from_its_crystal_eV": -0.63, "charge_correction_in_that_eV": 0.32, "film's_bonds_changed": "none", "neighbours_Å": "H 2.69, H 2.84, H 2.86, N 2.86, N 3.00, N 3.04, H 3.16, H 3.30, N 3.35, N 3.57", "guest's_Bader_charge_e": 0.84, "cell's_moment_μB": 0, "atoms_within_3.6_Å_of_the_guest_xyz": "H 1.93 0.49 1.80; H -2.21 -1.57 0.87; H 0.28 0.08 -2.84; N 0.40 -2.75 0.70; N -2.04 1.24 -1.82; N -1.36 2.68 0.46; H -0.53 3.04 0.03; H -0.49 -2.89 1.17; H 2.56 1.45 -1.15; N 0.62 1.04 -2.96; H -3.00 0.57 1.24; N 3.22 -0.93 0.00; Si -2.66 2.13 -0.47; Si 2.97 -0.54 1.68; H 2.66 2.20 0.52; Si -0.81 1.99 -2.82; N -0.89 -2.93 -1.85; Si 0.50 -3.45 -0.87"}, "cell 2": {"from_its_crystal_eV": -0.63, "charge_correction_in_that_eV": 0.33, "film's_bonds_changed": "none", "neighbours_Å": "H 2.73, H 2.80, H 2.91, H 3.07, N 3.14, N 3.19, N 3.28, Si 3.32, H 3.33, N 3.72", "guest's_Bader_charge_e": 0.85, "cell's_moment_μB": 0, "atoms_within_3.6_Å_of_the_guest_xyz": "H -1.62 -0.71 2.08; H -2.41 1.10 -0.92; H -1.16 2.66 0.25; N -2.56 0.22 -1.42; H 0.90 -1.08 -2.72; N 2.61 -1.29 1.17; H -0.41 0.15 3.16; N -1.88 -1.68 1.96; N 2.62 1.81 0.26; H 2.23 -1.11 2.10; N -0.67 3.01 1.08; N -0.19 -3.03 -1.24; Si 3.30 0.14 0.36; H 2.72 -1.13 -1.57; H -0.86 2.84 -1.54; H -1.19 -2.95 -1.44; N 3.31 -0.36 -1.27"}, "cell 3": {"from_its_crystal_eV": -0.63, "charge_correction_in_that_eV": 0.31, "film's_bonds_changed": {"broken": {"Si–N": 4}, "made": {"Si–N": 4}}, "neighbours_Å": "H 2.41, H 2.63, H 2.79, H 2.94, N 3.11, H 3.12, N 3.21, N 3.21", "guest's_Bader_charge_e": 0.85, "cell's_moment_μB": 0, "atoms_within_3.6_Å_of_the_guest_xyz": "H 1.35 -1.95 -0.44; H -1.30 -0.13 2.29; H 1.30 1.41 -2.03; H 0.59 0.38 2.86; N 1.57 2.12 -1.34; N -2.89 1.15 -0.22; H -0.28 -1.87 -2.49; N -0.92 3.07 -0.16; N -2.72 -1.23 -1.20; Si -2.15 -1.33 2.31; H -0.68 3.29 0.81; N -1.50 -2.74 1.52; Si -2.99 0.31 -1.79; H -1.23 0.03 -3.28"}, "cell 4": {"from_its_crystal_eV": -1.4, "charge_correction_in_that_eV": 0.32, "film's_bonds_changed": "none", "neighbours_Å": "H 2.85, H 2.92, N 3.21, N 3.46, N 3.62", "guest's_Bader_charge_e": 0.89, "cell's_moment_μB": 0, "atoms_within_3.6_Å_of_the_guest_xyz": "H 2.37 -1.34 0.85; H -1.96 -2.12 -0.43; N 1.52 2.65 1.01; H 0.76 -1.25 3.03; N -2.13 -2.63 0.44; N 3.04 1.35 -0.93"}}}}, "charges_with_no_value": {"0": "In r²SCAN an electron lies in the film, away from the guest, in most or all of the cells."}, "doubts": ["Some of these results are doubtful; see the notes after them."], "notes_on_the_results": {"doubts": ["At charge +1 in cell 2, the film ends 0.10 eV lower in r²SCAN once the guest is taken out again, and that gain isn't counted.", "At charge +1 in cell 4, the guest binds to or undoes a flaw of the cell's own (N with 2 bonds), which may hold some of the charge, and may be rarer in a real film."]}, "run_times": ["the guest's starting places, by geometry alone, 4 runs: 14 to 15 s each on 4 vCPUs (Intel Xeon).", "relaxations with a learned potential, and not DFT, 16 runs (133 atoms): 4 to 37 s each on one shared H100.", "relaxations at each charge, in r²SCAN at the searches' cutoff, in our DFT code, 4 runs (133 atoms): 514 to 1,165 s each on 8 vCPUs (AMD EPYC).", "relaxations at each charge, in r²SCAN at the searches' cutoff, in our DFT code, 4 runs (133 atoms): 1 to 115 s each on 4 vCPUs (AMD EPYC, Intel Xeon).", "single points in r²SCAN, then r²SCAN+rVV10, then PBEsol, with the search for lower states, in our DFT code, 8 runs (132 to 133 atoms): 40 to 104 s each on 8 vCPUs (AMD EPYC, Intel Xeon, Intel Xeon 6975P-C).", "single points in HSE06, then DD-PBE0, with the search for lower states, in our DFT code, 4 runs (132 atoms): 13 to 18 s each on one H200.", "relaxations of the film with the guest taken out, in r²SCAN at the searches' cutoff, in our DFT code, 4 runs (132 atoms): 55 to 283 s each on 4 vCPUs (AMD EPYC, Intel Xeon).", "single points in HSE06, then DD-PBE0, with the search for lower states, in our DFT code, 2 runs (133 atoms): 141 to 195 s each on 16 vCPUs (Intel Xeon).", "single points in r²SCAN, with the search for lower states, in our DFT code, 2 runs (132 atoms): 32 to 52 s each on 8 vCPUs (AMD EPYC, AMD EPYC 9755).", "single points in HSE06, then DD-PBE0, with the search for lower states, in our DFT code, 2 runs (133 atoms): 14 to 26 s each on one H100.", "the free atom in r²SCAN, in our DFT code (1 atoms): 30 s on 8 vCPUs (AMD EPYC).", "the free atom in r²SCAN+rVV10, in our DFT code (1 atoms): 37 s on 8 vCPUs (AMD EPYC).", "the free atom in PBEsol, in our DFT code (1 atoms): 22 s on 8 vCPUs (AMD EPYC).", "the free atom in HSE06, in our DFT code (1 atoms): 32 s on 8 vCPUs (AMD EPYC).", "the free atom in DD-PBE0, in our DFT code (1 atoms): 34 s on 8 vCPUs (AMD EPYC).", "the guest's own crystal, relaxed in r²SCAN, in our DFT code (1 atoms): 26 s on 8 vCPUs (AMD EPYC).", "the guest's own crystal, relaxed in r²SCAN+rVV10, in our DFT code (1 atoms): 19 s on 8 vCPUs (AMD EPYC).", "the guest's own crystal, relaxed in PBEsol, in our DFT code (1 atoms): 12 s on 8 vCPUs (AMD EPYC)."]}